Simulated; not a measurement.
{"formula": "NiPtF6", "space_group": "P-31c", "property": "refractive index and optical absorption", "method": {"name": "r²SCAN+U by independent particles, moved to HSE06's gap, without excitons, local fields, phonons or spin–orbit coupling", "program": "dft", "known_error": "We have no test on magnets, and in our tests on 54 other crystals with direct gaps over 1.2 eV, it missed the refractive index measured below the gap by 3% on average."}, "notes": ["In a magnet one shift for all transitions is crude, and those within an ion's own shell, which colour many such crystals, are missing. If p, d or f levels of Pt form a band edge, spin–orbit coupling mixes them, which can brighten a weak or forbidden transition, though not one that parity forbids.", "Spin–orbit coupling, which is left out, narrows the band gap by an estimated 0.22 eV, and may move the onsets by as much.", "The onsets share the error of HSE06's gap. In our tests on 44 magnetic insulators of 3d metals, HSE06 missed the measured gap, mostly an edge of absorption, by 0.7 eV on average, and was usually too wide.", "The remaining notes are on the crystal's structure and ground state.", "In our tests on five chlorides and bromides, the gap in r²SCAN with a U was up to 1.5 eV too narrow. We have tested no fluoride, whose gap may be several eV too narrow.", "With spin–orbit coupling a gap in r²SCAN+U is usually too narrow, so it needn't be nearer the real one than the gap without.", "r²SCAN+U can choose the wrong magnetic order, or give one to a crystal that really has none."], "caution": "The crystal's structure or ground state is in some doubt; see the notes after the results.", "values": {"refractive_index_at_long_wavelengths": 1.76, "electronic_permittivity": 3.1, "refractive_index_at_589_nm": 1.79, "refractive_index_at_589_nm_by_polarisation": {"across c": 1.79, "along c": 1.81}, "birefringence_at_long_wavelengths": 0.021, "birefringence_at_589_nm": 0.024, "abbe_number": 32, "onset_of_direct_absorption_at_1_per_μm_eV": 4.44, "onset_above_band_gap_eV": 0.2, "onset_of_direct_absorption_at_10_per_μm_eV": 4.74, "direct_absorption_at_589_nm_per_μm": 0, "efficiency_of_an_ideal_solar_cell_0.5_μm_thick_by_direct_absorption_percent": 0.0}, "structure": {"cell": {"a": 4.856, "c": 9.187}, "sites": [["Ni", "2c", "1/3", "2/3", 0.25], ["Pt", "2b", 0, 0, 0], ["F", "12i", 0.0021, 0.3278, 0.1231]], "relaxed_in": "r²SCAN+U (U = 2.4 eV on Ni)", "starting_structure": "a calculated one from the Alexandria database"}, "ground_state": {"method": "r²SCAN+U", "program": "dft", "energy_above_hull_meV_per_atom": 9, "magnetic_order": "ferromagnetic"}, "notes_on_the_results": {"notes": ["Every transition is moved up by 1.53 eV, which makes the least direct gap 4.28 eV, as in HSE06. The band gap in HSE06 is 4.24 eV, and without a phonon or the flip of a spin nothing is absorbed between the two.", "The transition across r²SCAN+U's least direct gap, at M, is forbidden or nearly so: its Kane energy 2|p|²/m is under 0.01 eV. The first transition at that point whose mean Kane energy is 1 eV or more lies 1.61 eV higher.", "The polarisations' onsets lie close together: their spread, from where one reaches 1 per μm to where all do, is 0.06 eV.", "Up to 11 eV, the mean ε₂, smoothed, has peaks of 1.2 at 4.9 eV, 2.2 at 5.9 eV, 3.3 at 7.8 eV and 5.4 at 8.9 eV.", "The remaining notes are on the crystal's structure and ground state.", "The crystal lies 9 meV per atom above another structure of this formula, a measured one (COD 1536617) in space group R-3."]}, "run_times": {"this_property": ["HSE06 single point with band energies (16 atoms, 48 k-points, bands at 4 k-points, spin-polarised): 51 s on 16 vCPUs (AMD EPYC).", "r²SCAN+U single point with independent-particle optics, 2 runs (16 atoms, 256 k-points, spin-polarised): 24 s (1 k-point for the optics, 45 empty bands) and 4.5 min (64 empty bands) on 16 vCPUs (AMD EPYC).", "Together these used 93 vCPU-minutes."]}}